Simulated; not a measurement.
{"formula": "Pb3Po2I2", "space_group": "C2/m", "property": "Bader charges", "method": {"name": "r²SCAN+rVV10, with Bader's analysis of the density", "program": "our DFT code", "known_error": "In our tests on over 100 crystals, our DFT code's and VASP's mean charges of an element differed by 0.01 e in the median, and by about 0.3 e at most, in perchlorates, where our DFT code's match a calculation with all the electrons."}, "notes": ["A Bader charge is not an oxidation state: in a salt it's usually smaller, and in an alloy it also counts how the atoms share the space.", "Our own script averages the atoms' charges, and gives any maximum of the density on a bond between two like atoms of a non-metal or metalloid to those atoms.", "The values leave out spin–orbit coupling.", "The remaining notes are on the crystal's structure and ground state.", "Nearly all the compounds of Po from which the hull is built are copies of like elements' compounds, so a missing competing phase is likelier than usual.", "Without spin–orbit coupling, the gap in r²SCAN+rVV10 of a compound of Pb, Bi or Po can be far wider than the real one, as it is in PbTe and Bi₂Te₃.", "With spin–orbit coupling a gap in r²SCAN+rVV10 is usually too narrow, so it needn't be nearer the real one than the gap without."], "structure": {"cell": {"a": 15.279, "b": 4.649, "c": 7.893, "beta": 99.43}, "sites": [["Pb", "2a", 0, 0, 0], ["Pb", "4i", 0.2606, 0, 0.7798], ["Po", "4i", 0.3788, 0, 0.1478], ["I", "4i", 0.1183, 0, 0.3775]], "relaxed_in": "r²SCAN+rVV10", "starting_structure": "a guess, made by putting other elements into another crystal's structure, with its cell estimated from like compounds, by learned potentials and a fit to DFT's volumes"}, "values": {"mean_charges_e": {"Pb": 0.74, "Po": -0.58, "I": -0.53}, "mean_basin_volumes_Å3": {"Pb": 28.8, "Po": 45.9, "I": 48.6}}, "ground_state": {"method": "r²SCAN+rVV10", "program": "our DFT code", "energy_above_hull_meV_per_atom": 24, "magnetic_order": "none"}, "run_times": {"this_property": ["Our DFT code, r²SCAN+rVV10 single point with Bader charges (7 atoms, 128 k-points): 58 s on 4 vCPUs (Intel Xeon)."]}}